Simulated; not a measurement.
{"material": "amorphous Nb₂O₅", "defect": "Ag in place of Nb", "method": "These results are calculated by density functional theory, in the hybrid HSE06 unless a key names another functional. The film is modelled by 6 periodic cells, with no surface, which were chosen from 8 for a low energy and a wide gap. First the learned potential PET-MAD-S 1.6 quenched them from the melt at about 60 K/ps, with springs to keep hot anions from pairing. r²SCAN then aged each by keeping whichever of over 100 local disturbances lowered it, and r²SCAN+rVV10 relaxed it to zero stress. Plain r²SCAN then relaxed its atoms once more. Each site is a random Nb atom of a cell. The film only relaxes about the defect, and isn't melted or annealed with it, so an impurity that was there during growth may be bonded otherwise. Our plane-wave PAW DFT code relaxed each charge at fixed volume and spin, first in r²SCAN (500 eV) from distorted starts and from the neighbouring charges' structures, and then in HSE06 (450 eV) from the best of those, at Γ. Spin–orbit coupling and zero-point motion are left out. Charged cells have Kumagai and Oba's correction, and vertical levels that of Gake et al., both in our own code, with the film's dielectric constants from perturbation theory in r²SCAN, at Γ in one to three of its cells.", "known_error": "In our tests, mostly on vacancies, H and main-group guests in oxides and nitrides, a site's thermodynamic level in HSE06 moved by 0.05 eV in VASP at the same structures (root mean square), by 0.2 in a cell four times as large, and by 0.2 with 60% more starts, which moved a mean of six sites by 0.1. Most hardly moved, and a few by 1 eV or more. Those starts moved HSE06's vertical levels by 0.4 eV, and formation energies in both HSE06 and r²SCAN by 0.2, apart from two sites in Si₃N₄. Where we compared them, HSE06's gaps of such cells lay from about 1.5 eV under measured ones (SiO₂ and AlN) to about 1 over (Nb₂O₅), so whether a level near an edge is in a real film's gap isn't settled.", "check_against_measurements": "In HSE06, eleven vertical levels in amorphous oxides were 0.9 eV from measured absorption, photoemission and detrapping energies (root mean square), which misses our bar of 0.6, though an absorption also has the attraction that these leave out. The error in a change was 1.2 eV, against 2.1 for predicting none. HSE06's thermodynamic levels in two silicate glasses failed against redox potentials in melts: under 80% of pairs were in order, and changes were worse than predicting none. A melt compensates each charge and these cells don't, and the errors follow the defect's charge, by about 1 eV for each unit.", "warnings": ["Some of these results are doubtful; see the notes after them."], "definitions": "A level is the Fermi level at which two relaxed charges are equal in energy, whatever barrier lies between them. A vertical level keeps the atoms of its first charge, and has no attraction between electron and hole. Each method's edges are its own highest filled and lowest empty levels of the same cell with nothing added. They can be tail states, and they and the film's own traps can lie on the miscoordinated atoms that a fast quench leaves. U is the level at which a charge gains an electron less that at which it loses one. It is given only at sites where every carrier is on or beside the defect, and the spin on the Ag changes in both steps with no bond between anions made or broken, so its mean needn't be the difference of the mean levels. A carrier counts as spread if under about half of it lies in a sphere of 15 atoms' volume. So small a cell can't hold a shallow, hydrogen-like state. A state with no unpaired electron is spin-restricted. Each method has its own state of each charge, which is the lowest that it found, except that one with a spread carrier has to be 0.7 eV lower to count, and one with a carrier trapped elsewhere 0.5 eV. Charges that weren't tried can be lower, as the film itself can trap further carriers. A bond is any contact within 0.45 Å of the covalent radii's sum that no third atom bridges at over 80°. Formation energies have the Fermi level at the method's own valence edge, and exchange atoms with fcc Ag and bcc Nb. They leave out what the glass itself gained, where undoing the defect shows a gain. If the Ag held all the change, its formal valence would be the charge plus 5. An atom's spin or share is that in its Voronoi cell.", "charges_tried": ["0", "−1", "−2", "−3", "−4"], "site": "3 of 6", "place_angstrom": [8.55, 8.78, 1.17], "bonds_of_the_Nb_that_was_there_in_r2scan": "O at 1.83, O at 1.84, O at 1.95, O at 2.05, O at 2.15, O at 2.31 Å", "the_host_cells_atoms_by_number_of_bonds_in_r2scan": {"Nb": {"5": 15, "6": 15}, "O": {"1": 1, "2": 58, "3": 16}}, "structure_before_relaxing_made_from_the_r2scan_host": {"lattice_angstrom": [[11.75, 0.633, -0.668], [0.645, 11.845, -0.125], [-0.666, -0.126, 11.288]], "positions_angstrom": {"Nb1": [1.03, 0.92, 2.02], "Nb2": [6.25, 6.37, 5.54], "Nb3": [9.47, 6.59, 7.51], "Nb4": [0.09, 5.66, 10.86], "Nb5": [8.67, 11.7, 2.58], "Nb6": [3.38, 1.25, 7.48], "Nb7": [7.67, 9.99, 5.07], "Nb8": [6.0, 10.78, 8.37], "Nb9": [1.45, 8.86, 9.73], "Nb10": [4.15, 7.57, 7.63], "Nb11": [0.58, 3.43, 3.97], "Nb12": [4.41, 10.89, 3.3], "Nb13": [10.33, 3.9, 0.17], "Nb14": [7.87, 1.0, 9.8], "Nb15": [3.02, 8.23, 1.45], "Nb16": [5.35, 5.57, 0.38], "Nb17": [7.04, 7.08, 9.2], "Nb18": [11.42, 10.81, 0.43], "Nb19": [7.35, 1.25, 6.17], "Nb20": [3.65, 2.7, 1.83], "Nb21": [4.13, 3.24, 5.2], "Nb22": [2.99, 4.23, 8.83], "Nb23": [11.64, 7.61, 2.38], "Nb24": [9.48, 4.25, 5.51], "Nb25": [8.15, 5.89, 2.36], "Nb26": [5.71, 0.15, 0.56], "Nb27": [2.42, 10.56, 6.39], "Nb28": [11.21, 9.23, 5.81], "Nb29": [0.96, 0.78, 9.57], "O30": [3.59, 1.39, 5.61], "O31": [8.13, 5.75, 6.13], "O32": [9.82, 11.8, 10.52], "O33": [11.18, 2.21, 0.68], "O34": [1.4, 8.02, 2.43], "O35": [2.39, 2.18, 9.06], "O36": [2.99, 0.69, 2.69], "O37": [10.12, 4.75, 7.2], "O38": [0.55, 10.19, 6.32], "O39": [8.37, 9.8, 3.23], "O40": [4.38, 6.92, 1.26], "O41": [5.96, 10.76, 4.26], "O42": [0.61, 1.54, 3.81], "O43": [8.98, 5.08, 0.81], "O44": [5.41, 10.92, 1.61], "O45": [3.13, 9.54, 0.25], "O46": [1.53, 0.48, 7.44], "O47": [7.92, 1.45, 7.94], "O48": [4.5, 1.59, 0.55], "O49": [10.93, 4.51, 10.37], "O50": [11.27, 4.06, 4.86], "O51": [7.1, 8.36, 5.47], "O52": [9.52, 9.92, 5.86], "O53": [7.16, 11.25, 6.5], "O54": [5.01, 0.95, 8.31], "O55": [6.58, 4.9, 1.52], "O56": [6.75, 6.25, 3.79], "O57": [10.7, 7.01, 9.0], "O58": [3.63, 3.28, 7.21], "O59": [3.09, 8.11, 9.21], "O60": [2.89, 8.8, 6.75], "O61": [5.62, 6.55, 10.44], "O62": [-0.64, 1.27, 9.3], "O63": [8.01, 10.63, 0.9], "O64": [1.81, 2.95, 2.11], "O65": [8.24, 7.96, 7.9], "O66": [11.47, 8.71, 4.04], "O67": [10.56, 7.38, 6.26], "O68": [1.22, 10.91, 1.94], "O69": [9.6, 7.29, 2.31], "O70": [5.97, 2.27, 5.8], "O71": [6.38, 1.14, 10.79], "O72": [8.73, 2.6, 5.62], "O73": [1.8, 1.0, 0.18], "O74": [5.57, 8.88, 8.31], "O75": [5.22, 10.97, 10.11], "O76": [4.25, 11.04, 7.22], "O77": [11.06, 4.28, 2.01], "O78": [1.36, 7.1, 11.11], "O79": [8.55, 2.7, 10.36], "O80": [10.53, 9.32, 1.21], "O81": [6.77, 1.03, 2.1], "O82": [4.68, 2.9, 3.36], "O83": [1.67, 10.66, 9.24], "O84": [4.66, 7.4, 5.75], "O85": [0.39, 8.4, 8.26], "O86": [2.94, 10.87, 4.67], "O87": [5.23, 4.76, 5.5], "O88": [3.89, 9.15, 2.89], "O89": [11.77, 6.78, 0.6], "O90": [7.25, 7.58, 1.66], "O91": [7.82, 8.21, 10.68], "O92": [10.33, 11.96, 1.94], "O93": [0.59, 5.56, 3.88], "O94": [3.26, 5.87, 7.88], "O95": [4.34, 4.32, 10.01], "O96": [5.9, 6.48, 7.7], "O97": [8.22, 5.74, 9.12], "O98": [8.58, 12.06, 4.48], "O99": [3.9, 4.32, 1.0], "O100": [2.45, 3.8, 4.68], "O101": [8.96, 4.92, 3.73], "O102": [1.45, 4.71, 9.76], "O103": [7.69, 11.03, 9.02], "O104": [-0.15, 9.23, 11.01], "Ag105": [8.55, 8.78, 1.17]}}, "gap_in_hse06_ev": 4.45, "gap_in_r2scan_ev": 3.34, "levels": [{"charges": "0/−1", "above_valence_edge_in_hse06_ev": 2.41, "below_conduction_edge_in_hse06_ev": 2.04, "above_valence_edge_in_r2scan_ev": 1.36, "notes_on_hse06": ["Here a carrier lies mainly on the film's atoms beyond the defect's first neighbours at charge 0, in a trap that the film has anyway or that the defect made."]}, {"charges": "−1/−2", "above_valence_edge_in_hse06_ev": 1.91, "below_conduction_edge_in_hse06_ev": 2.53, "above_valence_edge_in_r2scan_ev": 0.71, "notes_on_hse06": ["Here neither charge is the lowest anywhere in the gap."]}, {"charges": "−2/−3", "above_valence_edge_in_hse06_ev": 1.77, "below_conduction_edge_in_hse06_ev": 2.68, "above_valence_edge_in_r2scan_ev": 1.29}, {"charges": "−3/−4", "above_valence_edge_in_hse06_ev": 2.42, "below_conduction_edge_in_hse06_ev": 2.02, "above_valence_edge_in_r2scan_ev": 1.9}, {"charges": "0/−2", "above_valence_edge_in_hse06_ev": 2.16, "below_conduction_edge_in_hse06_ev": 2.28, "above_valence_edge_in_r2scan_ev": 1.04, "notes_on_hse06": ["Here a carrier lies mainly on the film's atoms beyond the defect's first neighbours at charge 0, in a trap that the film has anyway or that the defect made."]}, {"charges": "−1/−3", "above_valence_edge_in_hse06_ev": 1.84, "below_conduction_edge_in_hse06_ev": 2.61, "above_valence_edge_in_r2scan_ev": 1.0}, {"charges": "0/−3", "above_valence_edge_in_hse06_ev": 2.03, "below_conduction_edge_in_hse06_ev": 2.42, "above_valence_edge_in_r2scan_ev": 1.12, "notes_on_hse06": ["Here a carrier lies mainly on the film's atoms beyond the defect's first neighbours at charge 0, in a trap that the film has anyway or that the defect made."]}], "vertical_levels": [{"from_charge": "−1", "to_charge": "0", "above_valence_edge_in_hse06_ev": 0.37, "below_conduction_edge_in_hse06_ev": 4.07}, {"from_charge": "−1", "to_charge": "−2", "above_valence_edge_in_hse06_ev": 3.25, "below_conduction_edge_in_hse06_ev": 1.19}, {"from_charge": "−2", "to_charge": "−3", "above_valence_edge_in_hse06_ev": 3.0, "below_conduction_edge_in_hse06_ev": 1.45}, {"from_charge": "−3", "to_charge": "−2", "above_valence_edge_in_hse06_ev": 0.78, "below_conduction_edge_in_hse06_ev": 3.67}, {"from_charge": "−3", "to_charge": "−4", "above_valence_edge_in_hse06_ev": 3.65, "below_conduction_edge_in_hse06_ev": 0.8}, {"from_charge": "−4", "to_charge": "−3", "above_valence_edge_in_hse06_ev": 1.34, "below_conduction_edge_in_hse06_ev": 3.11}], "u_by_charge_in_hse06_ev": {"−3": 0.66}, "states_in_hse06": [{"charge": "0", "unpaired_electrons": 2, "carriers": "some trapped elsewhere in the film", "lowest_of_the_charges_tried_at_fermi_levels": "below 2.03 eV", "formation_energy_in_r2scan_ev": 11.28, "bonds_of_the_added_Ag": "O at 2.36, O at 2.48 Å", "new_bonds_between_anions": ["O90–O91 at 1.19 Å"], "atoms_with_most_spin": [{"atom": "O91", "spin": 1.08, "from_the_added_atom_angstrom": 4.2, "bonds": "O at 1.19 Å"}, {"atom": "O90", "spin": 0.86, "from_the_added_atom_angstrom": 3.3, "bonds": "O at 1.19, Nb at 2.55 Å"}], "trapped_pairs": [{"what": "two holes, in a new bond", "mainly_on": [{"atom": "O90", "from_the_added_atom_angstrom": 3.3, "bonds": "O at 1.19, Nb at 2.55 Å"}, {"atom": "O91", "from_the_added_atom_angstrom": 4.2, "bonds": "O at 1.19 Å"}]}], "other_minima": [{"uncorrected_energy_over_this_in_hse06_ev": 0.94, "unpaired_electrons": 2}, {"uncorrected_energy_over_this_in_hse06_ev": 1.73, "unpaired_electrons": 2}, {"uncorrected_energy_over_this_in_hse06_ev": 1.85, "unpaired_electrons": 2, "carriers": "on or beside the defect"}], "unpaired_electrons_tried_in_either_method": [0, 2, 4], "starts": {"HSE06": 5, "r²SCAN": 35}, "largest_force_ev_per_angstrom": 0.025, "relaxed_positions_of_atoms_that_moved_over_0.15_angstrom": {"Nb2": [6.26, 6.48, 5.32], "Nb9": [1.32, 8.99, 9.8], "Nb10": [3.95, 7.65, 7.58], "Nb17": [6.82, 6.85, 8.94], "Nb18": [11.4, 10.86, 0.61], "Nb25": [8.41, 5.7, 2.46], "Nb26": [5.82, 0.04, 0.57], "O32": [9.7, 11.67, 10.55], "O34": [1.55, 7.83, 2.51], "O39": [8.17, 9.83, 3.34], "O40": [4.55, 7.01, 1.25], "O41": [5.82, 10.65, 4.35], "O47": [7.95, 1.29, 7.97], "O55": [6.7, 5.12, 1.46], "O56": [6.96, 6.62, 3.54], "O59": [2.98, 8.14, 9.1], "O60": [2.84, 8.79, 6.59], "O61": [5.75, 6.66, 10.51], "O65": [8.16, 7.9, 8.04], "O69": [9.7, 7.0, 2.55], "O72": [8.85, 2.52, 5.79], "O74": [5.47, 8.81, 8.23], "O80": [10.85, 9.37, 1.42], "O84": [4.75, 7.42, 5.58], "O87": [5.36, 4.82, 5.19], "O90": [8.68, 8.25, -0.49], "O91": [8.88, 8.86, 10.44], "O94": [3.14, 5.9, 7.75], "O95": [4.31, 4.5, 9.93], "O96": [5.75, 6.35, 7.53], "O97": [8.04, 5.56, 8.94], "O99": [4.1, 4.3, 1.06], "O101": [8.78, 4.5, 3.73], "Ag105": [6.61, 8.59, 2.08]}}, {"charge": "−1", "unpaired_electrons": 1, "carriers": "on or beside the defect", "formation_energy_in_r2scan_ev": 12.64, "correction_included_in_hse06_ev": 0.05, "bonds_of_the_added_Ag": "O at 2.02, O at 2.06, O at 2.25, O at 2.25 Å", "new_bonds_between_anions": ["O61–O90 at 1.43 Å"], "atoms_with_most_spin": [{"atom": "Ag105", "spin": 0.5}, {"atom": "O63", "spin": 0.18, "from_the_added_atom_angstrom": 2.1, "bonds": "Nb at 2.00, Nb at 2.01, Ag at 2.06 Å"}, {"atom": "O91", "spin": 0.15, "from_the_added_atom_angstrom": 2.0, "bonds": "Nb at 1.78, Ag at 2.02 Å"}], "other_minima": [{"uncorrected_energy_over_this_in_hse06_ev": 0.67, "unpaired_electrons": 1}, {"uncorrected_energy_over_this_in_hse06_ev": 0.85, "unpaired_electrons": 1}, {"uncorrected_energy_over_this_in_hse06_ev": 1.11, "unpaired_electrons": 1, "carriers": "some trapped elsewhere in the film"}, {"uncorrected_energy_over_this_in_hse06_ev": 1.23, "unpaired_electrons": 3}, {"uncorrected_energy_over_this_in_hse06_ev": 1.39, "unpaired_electrons": 3}, {"uncorrected_energy_over_this_in_hse06_ev": 1.46, "unpaired_electrons": 3}], "unpaired_electrons_tried_in_either_method": [1, 3], "starts": {"HSE06": 7, "r²SCAN": 32}, "largest_force_ev_per_angstrom": 0.032, "relaxed_positions_of_atoms_that_moved_over_0.15_angstrom": {"Nb1": [0.92, 0.8, 2.76], "Nb2": [6.39, 6.35, 5.15], "Nb9": [1.41, 9.01, 9.84], "Nb11": [0.56, 3.67, 4.07], "Nb13": [10.52, 3.64, 0.26], "Nb15": [3.02, 8.05, 1.52], "Nb16": [5.32, 5.33, 0.61], "Nb17": [7.0, 7.42, 9.15], "Nb18": [11.43, 10.79, 0.6], "Nb20": [3.26, 2.52, 1.46], "Nb21": [4.15, 3.25, 4.97], "Nb22": [3.03, 4.33, 8.71], "Nb23": [11.5, 7.64, 2.22], "Nb25": [8.28, 5.58, 2.25], "Nb26": [5.89, 0.21, 0.55], "Nb29": [1.09, 0.95, 9.57], "O32": [9.81, 11.66, 10.57], "O33": [11.44, 2.02, 0.79], "O34": [1.47, 7.84, 2.55], "O35": [2.46, 2.32, 8.91], "O36": [2.84, 0.55, 2.55], "O37": [9.88, 4.75, 7.24], "O39": [8.16, 9.9, 3.2], "O40": [4.32, 6.69, 1.45], "O42": [0.43, 1.47, 4.32], "O43": [8.95, 4.69, 0.76], "O45": [3.23, 9.36, 0.33], "O48": [4.77, 1.67, 0.72], "O49": [11.09, 4.47, 10.59], "O50": [11.14, 4.21, 4.92], "O51": [7.14, 8.35, 5.29], "O55": [6.42, 4.43, 1.62], "O56": [6.82, 6.52, 3.4], "O58": [3.79, 3.39, 7.19], "O60": [3.07, 8.9, 6.61], "O61": [6.05, 6.27, 10.91], "O62": [-0.5, 1.46, 9.32], "O63": [8.13, 10.9, 0.86], "O64": [1.65, 2.81, 2.53], "O65": [8.12, 8.0, 7.7], "O67": [10.56, 7.46, 6.45], "O68": [1.19, 10.79, 2.2], "O69": [9.55, 6.9, 2.38], "O73": [2.19, 1.66, 0.07], "O74": [5.61, 9.0, 8.2], "O75": [5.25, 11.13, 10.1], "O77": [10.96, 4.11, 2.15], "O78": [1.38, 6.97, 11.19], "O79": [8.85, 2.52, 10.35], "O80": [10.67, 9.31, 1.41], "O81": [6.92, 1.17, 2.16], "O82": [4.27, 2.82, 3.22], "O83": [1.67, 10.83, 9.56], "O84": [4.92, 7.23, 5.93], "O85": [0.39, 8.6, 8.37], "O86": [2.91, 10.97, 4.56], "O87": [5.38, 4.76, 5.07], "O90": [6.96, 6.82, 0.96], "O91": [7.29, 8.54, 10.51], "O94": [3.02, 5.95, 7.73], "O95": [4.27, 4.54, 10.01], "O96": [5.47, 6.53, 8.48], "O97": [8.28, 6.04, 9.17], "O99": [3.64, 4.21, 0.89], "O100": [2.39, 3.86, 4.85], "O101": [8.62, 4.56, 3.75], "O102": [1.39, 4.69, 9.61], "O104": [-0.04, 9.21, 11.19], "Ag105": [7.75, 8.9, 1.22]}}, {"charge": "−2", "unpaired_electrons": 0, "carriers": "on or beside the defect", "formation_energy_in_r2scan_ev": 13.35, "correction_included_in_hse06_ev": 0.14, "bonds_of_the_added_Ag": "O at 1.94, O at 1.95, O at 1.97, O at 2.17 Å", "other_minima": [{"uncorrected_energy_over_this_in_hse06_ev": 0.07, "unpaired_electrons": 0}, {"uncorrected_energy_over_this_in_hse06_ev": 0.51, "unpaired_electrons": 2}], "unpaired_electrons_tried_in_either_method": [0, 2], "starts": {"HSE06": 3, "r²SCAN": 28}, "largest_force_ev_per_angstrom": 0.036, "relaxed_positions_of_atoms_that_moved_over_0.15_angstrom": {"Nb1": [0.81, 0.7, 2.83], "Nb2": [6.18, 6.37, 5.36], "Nb3": [9.69, 6.53, 7.87], "Nb4": [0.42, 5.38, 11.14], "Nb6": [3.45, 1.39, 7.36], "Nb8": [5.92, 10.91, 8.41], "Nb11": [0.37, 3.55, 4.22], "Nb12": [4.41, 10.8, 3.16], "Nb13": [10.49, 3.63, 0.31], "Nb15": [3.02, 8.05, 1.48], "Nb16": [5.74, 5.96, 0.26], "Nb17": [7.14, 7.51, 9.02], "Nb18": [11.39, 10.71, 0.56], "Nb19": [6.99, 1.19, 6.27], "Nb20": [2.94, 2.7, 1.42], "Nb21": [4.0, 3.3, 4.91], "Nb23": [11.49, 7.6, 2.4], "Nb24": [9.11, 4.21, 5.51], "Nb25": [8.22, 5.72, 2.23], "Nb26": [5.76, 0.56, 0.58], "Nb29": [1.12, 0.86, 9.55], "O30": [3.38, 1.5, 5.53], "O31": [7.85, 5.6, 6.01], "O32": [9.72, 11.67, 10.61], "O33": [11.36, 1.94, 0.86], "O34": [1.54, 7.79, 2.54], "O35": [2.64, 2.19, 9.02], "O36": [2.73, 0.52, 2.59], "O37": [9.88, 4.81, 7.23], "O39": [8.04, 9.85, 3.08], "O40": [4.37, 6.69, 1.26], "O42": [0.34, 1.35, 4.42], "O43": [9.15, 4.9, 0.77], "O44": [5.48, 11.17, 1.6], "O45": [3.1, 9.43, 0.35], "O48": [4.63, 1.97, 0.71], "O49": [11.06, 4.32, 10.56], "O50": [10.97, 4.12, 5.01], "O52": [9.5, 9.82, 5.62], "O53": [7.12, 11.08, 6.5], "O54": [5.3, 1.08, 7.82], "O55": [6.67, 4.79, 1.32], "O56": [6.79, 6.37, 3.66], "O57": [10.94, 6.73, 9.19], "O58": [3.77, 3.37, 7.2], "O59": [3.01, 8.23, 9.14], "O60": [3.04, 8.98, 6.77], "O61": [5.51, 6.82, 10.07], "O62": [-0.46, 1.37, 9.28], "O63": [8.04, 10.96, 0.82], "O64": [1.5, 2.7, 2.63], "O65": [8.48, 8.09, 7.82], "O66": [11.58, 8.57, 4.11], "O67": [10.67, 7.42, 6.45], "O68": [1.1, 10.71, 2.25], "O69": [9.67, 6.98, 2.48], "O70": [5.79, 2.24, 5.49], "O71": [6.41, 1.32, 10.69], "O72": [8.42, 2.57, 5.74], "O73": [2.11, 1.6, 0.09], "O75": [5.15, 11.41, 10.05], "O76": [4.3, 11.19, 7.23], "O77": [10.87, 3.98, 2.25], "O79": [8.77, 2.54, 10.4], "O80": [10.71, 9.22, 1.37], "O81": [6.9, 1.27, 2.08], "O82": [4.07, 3.08, 3.09], "O83": [1.71, 10.78, 9.49], "O84": [4.5, 7.34, 5.73], "O85": [0.33, 8.6, 8.36], "O87": [5.09, 4.83, 5.18], "O88": [4.08, 9.03, 2.81], "O89": [11.91, 6.66, 0.68], "O90": [7.23, 7.16, 1.22], "O91": [7.47, 8.57, 10.51], "O92": [10.3, 11.91, 2.14], "O93": [0.42, 5.45, 3.93], "O94": [3.41, 5.93, 7.95], "O95": [4.21, 4.52, 10.31], "O96": [6.01, 6.71, 7.53], "O97": [8.24, 6.03, 9.18], "O98": [8.33, 12.06, 4.54], "O99": [2.56, 4.36, 0.77], "O100": [2.22, 3.81, 4.95], "O101": [8.65, 4.59, 3.68], "O102": [1.44, 4.63, 9.42], "Ag105": [7.77, 9.06, 1.09]}}, {"charge": "−3", "unpaired_electrons": 1, "carriers": "on or beside the defect", "lowest_of_the_charges_tried_at_fermi_levels": "above 2.03 eV and below 2.42 eV", "formation_energy_in_r2scan_ev": 14.64, "correction_included_in_hse06_ev": 0.31, "bonds_of_the_added_Ag": "O at 2.05, O at 2.06, O at 2.06, O at 2.35 Å", "atoms_with_most_spin": [{"atom": "Ag105", "spin": 0.52}, {"atom": "O91", "spin": 0.15, "from_the_added_atom_angstrom": 2.1, "bonds": "Nb at 1.79, Ag at 2.06 Å"}, {"atom": "O63", "spin": 0.12, "from_the_added_atom_angstrom": 2.1, "bonds": "Nb at 1.97, Ag at 2.05, Nb at 2.09 Å"}], "unpaired_electrons_tried_in_either_method": [1], "starts": {"HSE06": 2, "r²SCAN": 18}, "largest_force_ev_per_angstrom": 0.036, "relaxed_positions_of_atoms_that_moved_over_0.15_angstrom": {"Nb1": [0.82, 0.7, 2.84], "Nb2": [6.16, 6.39, 5.31], "Nb3": [9.7, 6.5, 7.87], "Nb4": [0.43, 5.39, 11.15], "Nb6": [3.45, 1.38, 7.36], "Nb8": [5.91, 10.89, 8.44], "Nb11": [0.37, 3.58, 4.2], "Nb12": [4.42, 10.79, 3.16], "Nb13": [10.51, 3.61, 0.29], "Nb15": [3.03, 8.04, 1.51], "Nb16": [5.76, 5.95, 0.25], "Nb17": [7.15, 7.48, 9.0], "Nb18": [11.39, 10.73, 0.56], "Nb19": [6.97, 1.2, 6.29], "Nb20": [2.95, 2.7, 1.42], "Nb21": [4.0, 3.3, 4.92], "Nb23": [11.41, 7.59, 2.39], "Nb24": [9.08, 4.2, 5.48], "Nb25": [8.14, 5.62, 2.16], "Nb26": [5.8, 0.56, 0.63], "Nb29": [1.12, 0.85, 9.56], "O30": [3.38, 1.48, 5.54], "O31": [7.79, 5.54, 5.94], "O32": [9.69, 11.67, 10.63], "O33": [11.37, 1.92, 0.84], "O34": [1.54, 7.77, 2.53], "O35": [2.62, 2.19, 9.01], "O36": [2.72, 0.52, 2.62], "O37": [9.88, 4.81, 7.18], "O39": [8.15, 9.92, 3.21], "O40": [4.37, 6.67, 1.22], "O42": [0.33, 1.35, 4.42], "O43": [9.12, 4.85, 0.73], "O44": [5.44, 11.17, 1.59], "O45": [3.09, 9.43, 0.38], "O48": [4.63, 1.97, 0.74], "O49": [11.07, 4.31, 10.54], "O50": [10.95, 4.13, 4.97], "O51": [6.97, 8.36, 5.35], "O52": [9.52, 9.83, 5.72], "O53": [7.1, 11.1, 6.53], "O54": [5.29, 1.08, 7.85], "O55": [6.62, 4.68, 1.3], "O56": [6.78, 6.36, 3.61], "O57": [10.96, 6.74, 9.19], "O58": [3.76, 3.36, 7.2], "O60": [3.04, 8.97, 6.77], "O61": [5.52, 6.76, 10.01], "O62": [-0.46, 1.34, 9.29], "O63": [7.99, 11.05, 0.89], "O64": [1.5, 2.7, 2.63], "O65": [8.48, 8.01, 7.72], "O67": [10.73, 7.4, 6.44], "O68": [1.09, 10.71, 2.27], "O69": [9.65, 6.93, 2.45], "O70": [5.78, 2.27, 5.51], "O71": [6.39, 1.36, 10.7], "O72": [8.43, 2.56, 5.76], "O73": [2.11, 1.59, 0.09], "O75": [5.17, 11.4, 10.07], "O76": [4.29, 11.18, 7.25], "O77": [10.87, 3.99, 2.22], "O79": [8.79, 2.52, 10.38], "O80": [10.7, 9.22, 1.37], "O81": [6.84, 1.32, 2.17], "O82": [4.05, 3.08, 3.1], "O83": [1.73, 10.77, 9.51], "O84": [4.47, 7.35, 5.69], "O85": [0.35, 8.6, 8.37], "O87": [5.05, 4.85, 5.15], "O88": [4.1, 9.01, 2.82], "O89": [11.9, 6.66, 0.68], "O90": [7.21, 7.04, 1.13], "O91": [7.55, 8.55, 10.37], "O92": [10.29, 11.95, 2.15], "O93": [0.43, 5.46, 3.93], "O95": [4.21, 4.49, 10.27], "O96": [5.99, 6.69, 7.45], "O97": [8.28, 6.0, 9.15], "O98": [8.33, 12.09, 4.59], "O99": [2.57, 4.36, 0.77], "O100": [2.2, 3.79, 4.96], "O101": [8.61, 4.53, 3.63], "O102": [1.44, 4.63, 9.43], "Ag105": [7.78, 9.02, 1.07]}}, {"charge": "−4", "unpaired_electrons": 0, "carriers": "on or beside the defect", "lowest_of_the_charges_tried_at_fermi_levels": "above 2.42 eV", "formation_energy_in_r2scan_ev": 16.54, "correction_included_in_hse06_ev": 0.51, "bonds_of_the_added_Ag": "O at 2.18, O at 2.27, O at 2.27, O at 2.39 Å", "other_minima": [{"uncorrected_energy_over_this_in_hse06_ev": 0.14, "unpaired_electrons": 0}], "unpaired_electrons_tried_in_either_method": [0, 2], "starts": {"HSE06": 2, "r²SCAN": 17}, "largest_force_ev_per_angstrom": 0.023, "relaxed_positions_of_atoms_that_moved_over_0.15_angstrom": {"Nb1": [0.83, 0.71, 2.83], "Nb2": [6.15, 6.42, 5.25], "Nb3": [9.71, 6.49, 7.88], "Nb4": [0.45, 5.39, 11.14], "Nb5": [8.58, 11.83, 2.62], "Nb6": [3.45, 1.36, 7.34], "Nb10": [4.27, 7.54, 7.52], "Nb11": [0.39, 3.59, 4.18], "Nb12": [4.45, 10.77, 3.15], "Nb13": [10.55, 3.59, 0.26], "Nb15": [3.05, 8.03, 1.52], "Nb16": [5.77, 5.92, 0.19], "Nb17": [7.16, 7.45, 9.01], "Nb18": [11.4, 10.73, 0.56], "Nb19": [6.96, 1.21, 6.3], "Nb20": [2.98, 2.69, 1.4], "Nb21": [4.01, 3.31, 4.91], "Nb23": [11.36, 7.56, 2.39], "Nb24": [9.07, 4.17, 5.44], "Nb25": [8.04, 5.47, 2.1], "Nb26": [5.84, 0.54, 0.66], "Nb29": [1.14, 0.83, 9.55], "O30": [3.41, 1.45, 5.52], "O31": [7.72, 5.46, 5.85], "O32": [9.67, 11.67, 10.65], "O33": [11.39, 1.91, 0.81], "O34": [1.58, 7.76, 2.52], "O35": [2.61, 2.18, 8.99], "O36": [2.73, 0.51, 2.63], "O37": [9.84, 4.81, 7.13], "O38": [0.66, 10.08, 6.26], "O39": [8.29, 9.98, 3.29], "O40": [4.39, 6.66, 1.17], "O42": [0.33, 1.34, 4.41], "O43": [9.09, 4.76, 0.7], "O44": [5.39, 11.18, 1.56], "O45": [3.08, 9.44, 0.4], "O48": [4.64, 1.99, 0.74], "O49": [11.09, 4.32, 10.52], "O50": [10.93, 4.14, 4.92], "O51": [6.98, 8.36, 5.29], "O53": [7.09, 11.11, 6.54], "O54": [5.28, 1.08, 7.84], "O55": [6.53, 4.57, 1.3], "O56": [6.78, 6.35, 3.53], "O57": [10.99, 6.75, 9.2], "O58": [3.76, 3.35, 7.17], "O60": [3.05, 8.95, 6.78], "O61": [5.49, 6.73, 9.91], "O62": [-0.46, 1.31, 9.28], "O63": [7.95, 11.13, 0.94], "O64": [1.51, 2.69, 2.61], "O65": [8.48, 7.9, 7.63], "O66": [11.47, 8.56, 4.09], "O67": [10.8, 7.38, 6.46], "O68": [1.09, 10.71, 2.28], "O69": [9.67, 6.86, 2.43], "O70": [5.79, 2.32, 5.52], "O71": [6.39, 1.39, 10.7], "O72": [8.46, 2.53, 5.77], "O73": [2.12, 1.57, 0.07], "O75": [5.17, 11.4, 10.06], "O77": [10.9, 4.0, 2.18], "O79": [8.82, 2.51, 10.35], "O80": [10.73, 9.22, 1.37], "O81": [6.77, 1.36, 2.24], "O82": [4.05, 3.07, 3.1], "O83": [1.77, 10.76, 9.51], "O84": [4.46, 7.36, 5.64], "O85": [0.39, 8.59, 8.38], "O87": [5.01, 4.89, 5.08], "O88": [4.14, 8.99, 2.82], "O89": [11.92, 6.65, 0.67], "O90": [7.23, 6.88, 0.98], "O91": [7.67, 8.58, 10.22], "O92": [10.28, 12.01, 2.14], "O93": [0.47, 5.46, 3.93], "O95": [4.25, 4.44, 10.21], "O96": [5.99, 6.68, 7.36], "O97": [8.34, 5.98, 9.19], "O98": [8.32, 12.12, 4.63], "O99": [2.6, 4.35, 0.75], "O100": [2.2, 3.75, 4.97], "O101": [8.58, 4.42, 3.58], "O102": [1.44, 4.63, 9.42], "Ag105": [8.07, 8.88, 1.18]}}], "notes_on_the_results": {"warnings": ["A later check found that this learned potential's quench tends to leave Nb₂O₅ too open. We haven't tested how that affects the defects."]}}